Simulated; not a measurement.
{"formula": "C10H14N2O4S", "space_group": "P-1", "property": "Bader charges", "method": {"name": "r²SCAN+rVV10, with Bader's analysis of the density", "program": "our DFT code", "known_error": "In our tests on over 100 crystals, our DFT code's and VASP's mean charges of an element differed by 0.01 e in the median, and by about 0.3 e at most, in perchlorates, where our DFT code's match a calculation with all the electrons."}, "notes": ["Sites are numbered by element in the order of the structure's list, and are given only where an element's atoms differ by 0.05 e or more.", "A Bader charge is not an oxidation state: in a salt it's usually smaller, and in an alloy it also counts how the atoms share the space.", "Our own script averages the atoms' charges, and gives any maximum of the density on a bond between two like atoms of a non-metal or metalloid to those atoms.", "The remaining notes are on the crystal's structure and ground state.", "In a crystal of molecules, the gap in r²SCAN+rVV10 was typically 35 to 45% narrower than by G₀W₀ in our tests."], "values": {"mean_charges_e": {"C": 0.58, "H": 0.08, "O": -1.19, "N": -1.32, "S": 0.4}, "charges_of_unlike_sites_e": {"C1": 2.16, "C2": -0.04, "C3": 0.97, "C4": 0.41, "C5": 0.41, "C6": -0.02, "C7": 0.53, "C8": -0.02, "C9": -0.22, "C10": 1.65, "H1": 0.02, "H2": 0.54, "H3": 0.03, "H4": 0.06, "H5": 0.06, "H6": 0.04, "H7": 0.09, "H8": 0.05, "H9": 0.01, "H10": 0.04, "H11": 0.02, "H12": 0.11, "H13": 0.06, "H14": 0.02, "O1": -1.23, "O2": -1.15, "O3": -1.23, "O4": -1.15, "N1": -1.35, "N2": -1.28}, "mean_basin_volumes_Å3": {"C": 8.1, "H": 6.4, "O": 15.8, "N": 14.8, "S": 22.2}}, "structure": {"cell": {"a": 6.759, "b": 9.152, "c": 10.429, "alpha": 71.15, "beta": 77.8, "gamma": 78.07}, "sites": [["C", "2i", 0.0134, 0.3495, 0.294], ["C", "2i", 0.0145, 0.6659, 0.3111], ["C", "2i", 0.1663, 0.8669, 0.6546], ["C", "2i", 0.2057, 0.5532, 0.2832], ["C", "2i", 0.2198, 0.193, 0.0157], ["C", "2i", 0.2932, 0.5888, 0.132], ["C", "2i", 0.3515, 0.0506, 0.6254], ["C", "2i", 0.3646, 0.5503, 0.3675], ["C", "2i", 0.4358, 0.9392, 0.7308], ["C", "2i", 0.4057, 0.0517, 0.1983], ["H", "2i", 0.045, 0.3628, 0.5794], ["H", "2i", 0.0636, 0.1345, 0.4475], ["H", "2i", 0.1049, 0.334, 0.7446], ["H", "2i", 0.0568, 0.7826, 0.2786], ["H", "2i", 0.085, 0.1416, 0.0753], ["H", "2i", 0.1836, 0.5829, 0.0716], ["H", "2i", 0.1784, 0.3157, 0.9626], ["H", "2i", 0.2972, 0.1286, 0.9429], ["H", "2i", 0.3021, 0.5196, 0.4766], ["H", "2i", 0.332, 0.7069, 0.0971], ["H", "2i", 0.4327, 0.5084, 0.115], ["H", "2i", 0.397, 0.1649, 0.5758], ["H", "2i", 0.4087, 0.6663, 0.3365], ["H", "2i", 0.5, 0.4662, 0.3506], ["O", "2i", 0.0828, 0.5712, 0.7978], ["O", "2i", 0.1593, 0.389, 0.3378], ["O", "2i", 0.3273, 0.9366, 0.2181], ["O", "2i", 0.3586, 0.1892, 0.1043], ["N", "2i", 0.0208, 0.8001, 0.631], ["N", "2i", 0.2003, 0.0101, 0.5821], ["S", "2i", 0.3194, 0.7734, 0.7793]], "relaxed_in": "r²SCAN+rVV10", "starting_structure": "a measured one from the Crystallography Open Database"}, "ground_state": {"method": "r²SCAN+rVV10", "program": "our DFT code", "energy_above_hull_meV_per_atom": 182, "magnetic_order": "none"}, "notes_on_the_results": {"notes": ["The basins leave out 3% of the cell, where the density is under 0.001 electrons per bohr³.", "The remaining notes are on the crystal's structure and ground state.", "Its volume ends 8% smaller than in the measured structure from which it began. The calculation leaves out thermal and zero-point expansion."]}, "run_times": {"this_property": ["Our DFT code, r²SCAN+rVV10 single point with Bader charges (62 atoms, 72 k-points): 87 s on 16 vCPUs (Intel Xeon)."]}}